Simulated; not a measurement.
{"formula": "C12H34Gd2N2O26P4", "space_group": "P-1", "property": "Bader charges", "method": {"name": "r²SCAN+rVV10, with Bader's analysis of the density", "program": "our DFT code", "known_error": "In our tests on over 100 crystals, our DFT code's and VASP's mean charges of an element differed by 0.01 e in the median, and by about 0.3 e at most, in perchlorates, where our DFT code's match a calculation with all the electrons."}, "notes": ["Sites are numbered by element in the order of the structure's list, and are given only where an element's atoms differ by 0.05 e or more.", "A Bader charge is not an oxidation state: in a salt it's usually smaller, and in an alloy it also counts how the atoms share the space.", "Our own script averages the atoms' charges, and gives any maximum of the density on a bond between two like atoms of a non-metal or metalloid to those atoms.", "The remaining notes are on the crystal's structure and ground state.", "The gap in r²SCAN+rVV10 is typically 20 to 30% too narrow, by our tests.", "r²SCAN+rVV10 can choose the wrong magnetic order, or give one to a crystal that really has none."], "caution": "The crystal's structure or ground state is in some doubt; see the notes after the results.", "structure": {"cell": {"a": 9.333, "b": 9.57, "c": 9.572, "alpha": 106.84, "beta": 98.37, "gamma": 110.51}, "sites": [["N", "2i", 0.2397, 0.3311, 0.1878], ["H", "2i", 0.0462, 0.1092, 0.1244], ["H", "2i", 0.1074, 0.235, 0.9597], ["H", "2i", 0.1586, 0.1876, 0.3132], ["H", "2i", 0.1714, 0.3897, 0.2341], ["H", "2i", 0.2536, 0.896, 0.909], ["H", "2i", 0.2347, 0.6581, 0.8137], ["H", "2i", 0.3132, 0.2864, 0.9859], ["H", "2i", 0.3267, 0.4714, 0.4896], ["H", "2i", 0.3507, 0.07, 0.6637], ["H", "2i", 0.3831, 0.7929, 0.7979], ["H", "2i", 0.4255, 0.8245, 0.5588], ["H", "2i", 0.4003, 0.3217, 0.4553], ["H", "2i", 0.4352, 0.8229, 0.3951], ["H", "2i", 0.4356, 0.5515, 0.2845], ["H", "2i", 0.473, 0.7202, 0.1254], ["H", "2i", 0.4843, 0.3838, 0.2375], ["H", "2i", 0.494, 0.043, 0.7483], ["Gd", "2i", 0.0891, 0.7257, 0.3176], ["C", "2i", 0.0313, 0.4433, 0.4525], ["C", "2i", 0.0825, 0.0417, 0.5587], ["C", "2i", 0.1681, 0.1689, 0.1976], ["C", "2i", 0.226, 0.3248, 0.0283], ["C", "2i", 0.406, 0.432, 0.2879], ["C", "2i", 0.4184, 0.4387, 0.4493], ["P", "2i", 0.2433, 0.5154, 0.0118], ["P", "2i", 0.2624, 0.0304, 0.1493], ["O", "2i", 0.03, 0.327, 0.4873], ["O", "2i", 0.081, 0.48, 0.3474], ["O", "2i", 0.1063, 0.1582, 0.6734], ["O", "2i", 0.1523, 0.4733, 0.8506], ["O", "2i", 0.1586, 0.8878, 0.1798], ["O", "2i", 0.1815, 0.9833, 0.5269], ["O", "2i", 0.1882, 0.5962, 0.1382], ["O", "2i", 0.2401, 0.9937, 0.9753], ["O", "2i", 0.2704, 0.7585, 0.7951], ["O", "2i", 0.3614, 0.7891, 0.4553], ["O", "2i", 0.4227, 0.6204, 0.0304], ["O", "2i", 0.4361, 0.1043, 0.2378], ["O", "2i", 0.4629, 0.1248, 0.7279]], "relaxed_in": "r²SCAN+rVV10", "starting_structure": "a measured one from the Crystallography Open Database"}, "values": {"mean_charges_e": {"N": -1.08, "H": 0.37, "Gd": 2.32, "C": 0.51, "P": 3.69, "O": -1.38}, "charges_of_unlike_sites_e": {"H1": 0.1, "H2": 0.11, "H3": 0.1, "H4": 0.53, "H5": 0.67, "H6": 0.63, "H7": 0.12, "H8": 0.04, "H9": 0.65, "H10": 0.63, "H11": 0.63, "H12": 0.02, "H13": 0.64, "H14": 0.06, "H15": 0.67, "H16": 0.07, "H17": 0.63, "C1": 1.76, "C2": 1.74, "C3": -0.37, "C4": -0.37, "C5": 0.27, "C6": 0.03, "O1": -1.27, "O2": -1.27, "O3": -1.26, "O4": -1.53, "O5": -1.54, "O6": -1.27, "O7": -1.54, "O8": -1.49, "O9": -1.25, "O10": -1.27, "O11": -1.48, "O12": -1.54, "O13": -1.27}, "mean_basin_volumes_Å3": {"N": 8.6, "H": 3.6, "Gd": 13.9, "C": 7.5, "P": 3.4, "O": 17.3}}, "ground_state": {"method": "r²SCAN+rVV10", "program": "our DFT code", "energy_above_hull_meV_per_atom": 134, "magnetic_order": "ferromagnetic", "kind_of_order_is_decided_in_this_method": false}, "notes_on_the_results": {"notes": ["The basins leave out 2% of the cell, where the density is under 0.001 electrons per bohr³.", "The remaining notes are on the crystal's structure and ground state.", "The magnetic order is undecided, since the lowest states are too close to rank with confidence."]}, "run_times": {"this_property": ["Our DFT code, r²SCAN+rVV10 single point with Bader charges (80 atoms, 4×4×4 k-mesh, spin-polarised): 4.1 min on 16 vCPUs (AMD EPYC)."]}}